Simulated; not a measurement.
{"material": "AlN with Si on 6.25% of the cation sites and compensating vacancies on 2.08% of the cation sites, as a (0001) film at +3% biaxial strain", "wanted": "its permittivity, stiffness and piezoelectric constants", "series": ["AlN with 3 X on cation sites and 1 cation vacancy, in a cell of 48 formula units, as a film at +3% strain: the element X changes", "AlN with 3 Si on cation sites and 1 cation vacancy, in a cell of 48 formula units, as a film: the strain changes"], "method": "Plane-wave PAW DFT in our DFT code, at 0 K, in a neutral periodic cell of 48 formula units, Al44Si3N48, with a smooth cutoff centred at 570 eV (510 in HSE06). Structures were searched with the learned potential PET-MAD, and relaxed on the forces of r²SCAN+rVV10. The cations are in one fixed quasi-random arrangement. Vacancies and guest anions are on the lowest sites that a search of the stress-free phase found. The film is a bulk cell with no surfaces, whose plane is held at this strain from the same composition's stress-free wurtzite phase (positive is tensile). Its height is free. Values in r²SCAN, PBEsol and LDA are each relaxed again in that functional, on its own lattice. Gaps are between the last filled and the first empty level on four k-points that include Γ, after a search for lower electronic states, and HSE06's are on the r²SCAN+rVV10 structures. Optical permittivities and Born charges are by perturbation theory, on k-points that our DFT code refines. The ions' harmonic response, the stiffness and the Berry phases are by finite differences on the k-point (¼, ¼, ¼).", "definitions": "Permittivities are relative and at fixed strain, stiffnesses are at fixed field, and piezoelectric constants are the proper ones. All are those of one domain, with no part from moving walls, hopping defects or a change of phase. Axis 3 is c, from a cation to the anion that it bonds along c, and the tensors are averaged about it. d33f = e33/C33 and e31f = e31 − e33·C13/C33 are a clamped film's, kt² = e33²/(e33² + ε₀·ε33·C33), and the sound speed is the longitudinal one at open circuit. Stiffnesses are the slopes of the stress in the strained state, and C13 is that of σ3. The effective polar frequency is that at which one vibration with all the Born charges' strength would give the ions' part of the permittivity. The shifts are means along axis 3, for a field or a strain along it, and linearity is tested only there. Coordinations are Hoppe's effective ones.", "known_errors": ["Mean errors of r²SCAN+rVV10 against measurements at room temperature, with marks that were set beforehand: undoped wurtzites' stiffness, 5% on 15 values (mark 10%); undoped wurtzites' piezoelectric constants, 17% on 6 values (mark 20%); undoped wurtzites' static permittivity, 8% on 5 values (mark 15%); AlScN's stiffness, 5% on 14 values (mark 10%) and 8% on 6 changes with doping (mark 50%); AlScN's piezoelectric constants e, 10% on 11 values (mark 20%) and 22% on 2 changes with doping (mark 50%); AlScN's piezoelectric constants d, 13% on 7 values (mark 30%); d33 in wurtzite alloys other than AlScN, 57% on 4 values (mark 30%), which misses; their gain in d33, 37% on 6 changes with doping (mark 50%); AlN alloys' coupling, 36% on 7 values (mark 30%) and 65% on 2 changes with doping (mark 50%), which misses; AlN alloys' sound speed, 6% on 5 values (mark 7%) and 20% on 3 changes with doping (mark 50%); AlN alloys' static permittivity, 19% on 8 values (mark 20%); wurtzites' optical permittivity, 12% on 11 values (mark 10%) and 37% on 5 changes with doping (mark 50%), which misses.", "For AlN and its alloys alone, the sizes were off by these amounts: static permittivity −35 to +15% (9 values); constants e −13 to +24% (14 values); constants d −22 to +28% (9 values); coupling −4 to +94% (7 values); stiffness −16 to +14% (19 values); optical permittivity −6 to −3% (3 values).", "Most alloys' measured values are films' or resonators', and laboratories differ by up to about half, so that error may not all be the method's. Strained films, GaN's piezoelectric constants and hosts other than AlN, GaN and ZnO weren't checked against measurements.", "Against denser k-meshes, in three alloys, the semilocal permittivities, stiffnesses and e33 moved by 0.2% at most, and the shears' e by under 2%.", "In 8 polar cells VASP, along our DFT code's patterns of shifts, differed on average by 12.6% in the ions' part of ε33, 1.2% in e33 and 0.3% in C33.", "In 12 nitride alloys, the standard deviation between two or three quasi-random arrangements was 0 to 8% in e33, 1 to 12% in d33f and 0 to 5% in ε33."], "phases": {"wurtzite": {"static_permittivity_33": {"r²SCAN+rVV10": 10.0, "r²SCAN": 9.98, "PBEsol": 10.84, "LDA": 10.57}, "static_permittivity_11": {"r²SCAN+rVV10": 8.49, "r²SCAN": 8.53, "PBEsol": 9.02, "LDA": 8.79}, "optical_permittivity_33": {"r²SCAN+rVV10": 4.42, "r²SCAN": 4.4, "PBEsol": 4.83, "LDA": 4.72}, "optical_permittivity_11": {"r²SCAN+rVV10": 4.29, "r²SCAN": 4.28, "PBEsol": 4.66, "LDA": 4.56}, "e33_C_per_m2": {"r²SCAN+rVV10": 2.14, "r²SCAN": 2.08, "PBEsol": 2.28, "LDA": 2.35}, "e31_C_per_m2": {"r²SCAN+rVV10": -0.43, "r²SCAN": -0.4, "PBEsol": -0.48, "LDA": -0.51}, "e15_C_per_m2": {"r²SCAN+rVV10": -0.12, "r²SCAN": -0.11, "PBEsol": -0.16, "LDA": -0.17}, "d33f_pm_per_V": {"r²SCAN+rVV10": 7.52, "r²SCAN": 7.23, "PBEsol": 8.93, "LDA": 8.86}, "e31f_C_per_m2": {"r²SCAN+rVV10": -1.19, "r²SCAN": -1.11, "PBEsol": -1.38, "LDA": -1.45}, "thickness_coupling_kt2_percent": {"r²SCAN+rVV10": 15.4, "r²SCAN": 14.5, "PBEsol": 17.5, "LDA": 18.2}, "C33_GPa": {"r²SCAN+rVV10": 285, "r²SCAN": 287, "PBEsol": 255, "LDA": 265}, "C11_GPa": {"r²SCAN+rVV10": 342, "r²SCAN": 341, "PBEsol": 318, "LDA": 333}, "C12_GPa": {"r²SCAN+rVV10": 94, "r²SCAN": 91, "PBEsol": 93, "LDA": 99}, "C13_GPa": {"r²SCAN+rVV10": 101, "r²SCAN": 99, "PBEsol": 101, "LDA": 106}, "C44_GPa": {"r²SCAN+rVV10": 128, "r²SCAN": 128, "PBEsol": 118, "LDA": 123}, "sound_speed_along_c_km_per_s": {"r²SCAN+rVV10": 10.36, "r²SCAN": 10.37, "PBEsol": 9.96, "LDA": 10.08}, "gap_eV": {"r²SCAN+rVV10": 3.08, "r²SCAN": 3.08, "PBEsol": 2.45, "LDA": 2.71, "HSE06": 3.83}, "lattice_constants_A": {"r²SCAN+rVV10": [3.188, 4.875], "r²SCAN": [3.191, 4.884], "PBEsol": [3.197, 4.877], "LDA": [3.172, 4.838]}, "what_explains_them_in_r²SCAN+rVV10": {"c_over_a": 1.529, "mean_u": 0.3901, "least_and_most_buckling_of_a_column_A": [0.29, 0.65], "volume_per_cation_site_A3": 21.45, "density_g_per_cm3": 3.135, "by_element": {"Al": {"coordination": 4.0, "bond_A": 1.913, "bader_charge_e": 2.5, "born_charge_11_33_e": [2.55, 2.74], "shift_against_N_pm_per_MV_per_cm": 0.25, "shift_against_N_pm_per_percent_of_strain": 1.21}, "Si": {"coordination": 3.9, "bond_A": 1.786, "bader_charge_e": 3.13, "born_charge_11_33_e": [3.1, 3.16], "shift_against_N_pm_per_MV_per_cm": 0.17, "shift_against_N_pm_per_percent_of_strain": 0.88}, "N": {"coordination": 3.9, "bond_A": 1.902, "bader_charge_e": -2.48, "born_charge_11_33_e": [-2.54, -2.71]}}, "mean_stress_in_the_plane_GPa": 12.5, "vacancies'_and_guest_anions'_sites": [{"what": "cation vacancy", "bonded_sites": ["N", "N", "N", "N"], "nearest_dopant_A": 3.1}], "effective_polar_frequency_11_33_per_cm": [621, 576], "ions'_part_of_the_permittivity_33": {"linear": 5.58, "between fields of ±1 MV/cm": 5.58}, "with_the_ions_clamped": {"e33_C_per_m2": -0.28, "C33_GPa": 423}, "ions'_part_of_e33_C_per_m2": {"linear": 2.42, "between strains of ±0.5%": 2.42}}}}, "changes": {"from": "AlN with Si on 6.25% of the cation sites and compensating vacancies on 2.08% of the cation sites, as a (0001) film at 0% biaxial strain", "the wurtzite phase's static permittivity along c": {"r²SCAN+rVV10": 0.69, "r²SCAN": 0.65, "PBEsol": 0.84, "LDA": 0.82, "methods_agree_on_the_sign": "yes"}, "the wurtzite phase's e33, in C/m²": {"r²SCAN+rVV10": 0.63, "r²SCAN": 0.62, "PBEsol": 0.68, "LDA": 0.69, "methods_agree_on_the_sign": "yes"}, "the wurtzite phase's d33 with its plane clamped, in pm/V": {"r²SCAN+rVV10": 3.48, "r²SCAN": 3.31, "PBEsol": 4.27, "LDA": 4.23, "methods_agree_on_the_sign": "yes"}, "the wurtzite phase's thickness coupling kt², in %": {"r²SCAN+rVV10": 8.5, "r²SCAN": 8.0, "PBEsol": 9.8, "LDA": 10.0, "methods_agree_on_the_sign": "yes"}, "the wurtzite phase's C33, in GPa": {"r²SCAN+rVV10": -89, "r²SCAN": -87, "PBEsol": -88, "LDA": -94, "methods_agree_on_the_sign": "yes"}}, "r²SCAN+rVV10_structure_of_the_wurtzite_phase": {"cell_A": [[9.563, 0.0, 0.0], [0.0, 11.042, 0.0], [0.0, 0.0, 9.75]], "fractional_positions": {"Al": "0.0000 0.9998 0.9999; 0.1663 0.2499 0.0017; 0.9985 0.1676 0.2515; 0.1670 0.4177 0.2536; 0.0012 0.0017 0.5011; 0.1649 0.2511 0.4991; 0.9994 0.1664 0.7507; 0.1656 0.4155 0.7498; 0.9989 0.4991 0.9999; 0.1666 0.7497 0.9996; 0.9996 0.6649 0.2499; 0.1686 0.9176 0.2491; 0.9979 0.4984 0.5000; 0.1687 0.7474 0.4997; 0.9989 0.6658 0.7495; 0.1655 0.9147 0.7493; 0.3333 0.9997 0.9998; 0.4996 0.2480 0.9996; 0.3357 0.1668 0.2507; 0.5001 0.4189 0.2564; 0.5029 0.2532 0.4999; 0.3321 0.1700 0.7495; 0.3306 0.4994 0.9997; 0.5014 0.7495 0.9977; 0.3336 0.6640 0.2500; 0.5000 0.9169 0.2500; 0.3382 0.4957 0.4994; 0.4991 0.7488 0.4979; 0.3359 0.6658 0.7499; 0.5021 0.9152 0.7486; 0.6667 0.0001 0.0001; 0.8334 0.2513 0.0006; 0.6669 0.1682 0.2510; 0.8327 0.4198 0.2590; 0.6676 0.0017 0.4997; 0.8349 0.2531 0.4992; 0.6688 0.1680 0.7505; 0.8288 0.4167 0.7447; 0.6674 0.5025 0.9889; 0.8313 0.7493 0.9976; 0.8320 0.9158 0.2515; 0.8321 0.7501 0.4977; 0.6644 0.6623 0.7462; 0.8325 0.9150 0.7491", "Si": "0.3330 0.0003 0.5022; 0.5026 0.4180 0.7533; 0.6659 0.6685 0.2551", "N": "0.0002 0.9979 0.1957; 0.1682 0.2494 0.1976; 0.0024 0.1638 0.4455; 0.1679 0.4181 0.4486; 0.0007 0.9984 0.6956; 0.1665 0.2494 0.6943; 0.0006 0.1660 0.9460; 0.1659 0.4155 0.9441; 0.0013 0.5011 0.1937; 0.1674 0.7514 0.1955; 0.0011 0.6694 0.4440; 0.1781 0.9207 0.4483; 0.0005 0.5008 0.6965; 0.1682 0.7484 0.6945; 0.9996 0.6677 0.9450; 0.1678 0.9166 0.9432; 0.3346 0.9994 0.1933; 0.5011 0.2500 0.1924; 0.3331 0.1539 0.4495; 0.4787 0.4034 0.4382; 0.3340 0.0008 0.6854; 0.4999 0.2593 0.6995; 0.3326 0.1649 0.9430; 0.4948 0.4136 0.9388; 0.3327 0.5008 0.1918; 0.5070 0.7467 0.1946; 0.3336 0.6653 0.4448; 0.4873 0.9234 0.4476; 0.3435 0.4947 0.7000; 0.4997 0.7502 0.6922; 0.3338 0.6668 0.9444; 0.4989 0.9168 0.9432; 0.6658 0.9991 0.1964; 0.8319 0.2505 0.1944; 0.6664 0.1658 0.4463; 0.8520 0.4080 0.4431; 0.6655 0.0006 0.6943; 0.8339 0.2482 0.6958; 0.6665 0.1659 0.9444; 0.8347 0.4158 0.9447; 0.6652 0.5131 0.1934; 0.8247 0.7455 0.1942; 0.6649 0.6942 0.4269; 0.8364 0.9193 0.4457; 0.6551 0.4946 0.7246; 0.8314 0.7481 0.6930; 0.6659 0.6706 0.9418; 0.8332 0.9166 0.9449"}}, "run_times": ["one phase's search with PET-MAD, and its r²SCAN+rVV10 relaxations in our DFT code, 2 runs (95 atoms): 412 to 683 s each on 8 vCPUs (AMD EPYC).", "one phase's r²SCAN+rVV10 relaxations in our DFT code as a clamped film, with starts and steps from PET-MAD (95 atoms): 105 s on 8 vCPUs (AMD EPYC).", "r²SCAN+rVV10 relaxations and responses to fields and strains, for 1 phase, in our DFT code (95 atoms): 680 s on 16 vCPUs (AMD EPYC).", "the phases relaxed again in r²SCAN, in our DFT code, with steps from PET-MAD (95 atoms): 82 s on 8 vCPUs (Intel Xeon).", "r²SCAN relaxations and responses to fields and strains, for 1 phase, in our DFT code (95 atoms): 595 s on 16 vCPUs (AMD EPYC).", "the phases relaxed again in PBEsol, in our DFT code, with steps from PET-MAD (95 atoms): 45 s on 8 vCPUs (AMD EPYC).", "PBEsol relaxations and responses to fields and strains, for 1 phase, in our DFT code (95 atoms): 380 s on 16 vCPUs (AMD EPYC).", "the phases relaxed again in LDA, in our DFT code, with steps from PET-MAD (95 atoms): 51 s on 8 vCPUs (Intel Xeon).", "LDA relaxations and responses to fields and strains, for 1 phase, in our DFT code (95 atoms): 262 s on 16 vCPUs (AMD EPYC).", "HSE06 single points in our DFT code, with a search for lower electronic states (95 atoms): 81 s on 16 vCPUs (AMD EPYC)."]}